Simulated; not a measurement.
{"formula": "CeIrH4", "space_group": "C2/c", "property": "orbital make-up of the electronic states", "method": {"name": "r²SCAN, with Löwdin's projections of the states", "program": "our DFT code", "known_error": "In our tests on 61 crystals, our DFT code and VASP agreed within 0.05 eV on a centre and 1 point on a share nine times in ten, but another choice of orbitals often changes a share by 10 to 60% of itself, and typically moves a centre by 0.1 eV, or by 0.3 for an early metal's d and 0.7 for a metal's p."}, "notes": ["Our DFT code projects the states on free atoms' orbitals, made orthogonal by Löwdin's method, and our own script averages over energy, so counts and shares are approximate.", "A shell's centre is the mean energy of the middle 80% of its filled states, over all its element's atoms, and its marks are the means around their 10% and 90% points. Its count includes its share of the bonds, so a formally empty shell has one too.", "Energies are from the valence-band top, and states are counted down to −12 eV, or −17 for Ce 5d. A shell may have gaps between its marks, so its centre is a mean and needn't be a level. Weight in a distant band can pull a mark far out, and the centre too.", "The shares of the highest filled and the lowest empty state are means over any states that are degenerate with them. Those within 0.3 eV can differ, since a flatter band nearby can outweigh that state.", "The rest of the states lies in shells that aren't named, such as most elements' outer s, or in no orbital, as between the atoms. Most metals' empty p shells aren't projected on, so their neighbours' counts and shares take in part of that weight.", "The d shell of Ce is wide enough to take in part of the neighbours' states, so its weight in the filled states can be too high.", "These states are calculated without spin–orbit coupling, which would split Ce 4f and Ir 5d.", "The remaining notes are on the crystal's structure and ground state.", "r²SCAN leaves the 4f electron of trivalent Ce at the Fermi level, which can make an insulator a metal. A partly filled 4f shell has several states in r²SCAN, and a calculation can end in one that is up to 0.1 eV per atom above the lowest.", "Beside the open 4f shell of trivalent Ce, Eu or Yb, the gap in r²SCAN usually opens at the 4f levels, and was 4 to 8 times too narrow in our tests on five oxides.", "r²SCAN can choose the wrong magnetic order, or give one to a crystal that really has none."], "caution": "The crystal's structure or ground state is in some doubt; see the notes after the results.", "structure": {"cell": {"a": 7.967, "b": 4.589, "c": 7.364, "beta": 106.53}, "sites": [["Ce", "4e", 0, 0.2099, 0.25], ["Ir", "4c", 0.25, 0.25, 0], ["H", "8f", 0.035, 0.2973, 0.915], ["H", "8f", 0.2069, 0.0608, 0.5951]], "relaxed_in": "r²SCAN", "starting_structure": "a calculated one from the Alexandria database"}, "values": {"filled_shells": {"Ce 5d": {"electrons_per_atom": 1.7, "centre_eV": -4.13, "lower_mark_eV": -7.3, "upper_mark_eV": -2.1}, "Ce 4f": {"electrons_per_atom": 1.2, "centre_eV": -0.32, "lower_mark_eV": -2.5, "upper_mark_eV": 0.0}, "Ir 5d": {"electrons_per_atom": 8.1, "centre_eV": -2.81, "lower_mark_eV": -6.6, "upper_mark_eV": -1.7}, "H 1s": {"electrons_per_atom": 1.1, "centre_eV": -5.2, "lower_mark_eV": -7.6, "upper_mark_eV": -2.8}}, "shares_within_0.3_eV_of_the_valence_band_top_percent": {"Ce 4f": 98, "Ir 5d": 1, "Ce 5d": 1}, "shares_within_0.3_eV_of_the_conduction_band_bottom_percent": {"Ce 5d": 38, "Ce 4f": 30, "Ir 5d": 7, "H 1s": 3, "the rest": 22}, "shares_of_the_highest_filled_state_percent": {"Ce 4f": 99, "Ir 5d": 1}, "shares_of_the_lowest_empty_state_percent": {"Ce 5d": 45, "Ce 4f": 20, "Ir 5d": 6, "the rest": 29}}, "ground_state": {"method": "r²SCAN", "program": "our DFT code", "energy_above_hull_meV_per_atom": 9, "magnetic_order": "antiferromagnetic", "kind_of_order_is_decided_in_this_method": false}, "notes_on_the_results": {"notes": ["The remaining notes are on the crystal's structure and ground state.", "The magnetic order is undecided, since the states that were compared may fill their orbitals differently."]}, "run_times": {"this_property": ["Our DFT code, r²SCAN single point with density of states (24 atoms, 112 k-points, 768-point k-mesh for the density of states, spin-polarised): 5.3 min on 16 vCPUs (Intel Xeon)."]}}